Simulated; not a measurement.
{"formula": "Ag7Al3", "space_group": "Pmm2", "property": "electric field gradients and quadrupole couplings", "method": {"name": "r²SCAN", "program": "dft", "known_error": "In our tests on 74 crystals, 83 quadrupole couplings of various elements lay typically 10% from the measured ones, and within 25% four times in five, though small ones can be far off."}, "notes": ["The gradients are for atoms at rest. Vzz is the tensor's principal value of largest size. A coupling is the size of eQVzz/h, for the isotope's tabulated quadrupole moment Q (Stone, IAEA, INDC(NDS)-0833, 2021). A site's number counts its element's sites in the structure's order."], "caution": "Some of these results are doubtful; see the notes after them.", "structure": {"cell": {"a": 2.94, "b": 4.007, "c": 14.24}, "sites": [["Ag", "1a", 0, 0, 0], ["Ag", "1a", 0, 0, 0.1993], ["Ag", "1a", 0, 0, 0.4077], ["Ag", "1a", 0, 0, 0.6132], ["Ag", "1d", 0.5, 0.5, 0.3053], ["Ag", "1d", 0.5, 0.5, 0.511], ["Ag", "1d", 0.5, 0.5, 0.7198], ["Al", "1a", 0, 0, 0.8071], ["Al", "1d", 0.5, 0.5, 0.1091], ["Al", "1d", 0.5, 0.5, 0.9097]], "relaxed_in": "r²SCAN", "starting_structure": "a calculated one from the Alexandria database"}, "values": {"sites": {"Ag1": {"Vzz_1e21_V_per_m2": -2.36, "asymmetry": 0.71}, "Ag2": {"Vzz_1e21_V_per_m2": 1.35, "asymmetry": 0.18}, "Ag3": {"Vzz_1e21_V_per_m2": null}, "Ag4": {"Vzz_1e21_V_per_m2": -1.2, "asymmetry": 0.92}, "Ag5": {"Vzz_1e21_V_per_m2": -0.77, "asymmetry": 0.62}, "Ag6": {"Vzz_1e21_V_per_m2": null}, "Ag7": {"Vzz_1e21_V_per_m2": 2.13, "asymmetry": 0.61}, "Al1": {"Vzz_1e21_V_per_m2": -0.48, "asymmetry": 0.7, "Vzz_axis": "along c (towards a neighbouring Ag)", "isotope": "27Al", "quadrupole_coupling_size_MHz": 1.71, "highest_NQR_line_MHz": 0.475}, "Al2": {"Vzz_1e21_V_per_m2": -0.36, "asymmetry": 0.17, "Vzz_axis": "along c (along its bonds to Ag and Al)", "isotope": "27Al", "quadrupole_coupling_size_MHz": 1.29, "highest_NQR_line_MHz": 0.384}, "Al3": {"Vzz_1e21_V_per_m2": -0.89, "asymmetry": 0.86, "Vzz_axis": "along c (along its bonds to Ag and Al)", "isotope": "27Al", "quadrupole_coupling_size_MHz": 3.16, "highest_NQR_line_MHz": 0.854}}}, "ground_state": {"method": "r²SCAN", "program": "dft", "energy_above_hull_meV_per_atom": 53, "magnetic_order": "none"}, "notes_on_the_results": {"notes": ["In 10²¹ V/m², Vzz comes out as −0.38 (asymmetry 0.98) at Ag3 and +0.47 (asymmetry 0.38) at Ag6. That isn't given as a value, since it changes much with the k-points.", "At Al1, a coarser mesh of k-points changes the gradient by 6%.", "By Löwdin's projections, Al1's p orbital along the axis of Vzz holds 0.89 electrons, and the two across it 0.77 each on average; Al2's p orbital along the axis of Vzz holds 0.87 electrons, and the two across it 0.85 each on average; Al3's p orbital along the axis of Vzz holds 0.84 electrons, and the two across it 0.75 each on average. These counts move charge from anions to cations, so they compare only between sites with like neighbours, and to about 0.03 electron. In our tests an imbalance of under 0.2 electron followed the gradient poorly.", "At Ag1, Ag2, Ag4, Ag5 and Ag7, a coarser mesh of k-points may change the gradient by up to a quarter, or by 0.04 × 10²¹ V/m² where it is small.", "Where the asymmetry is near 1, Vzz's sign and axis say little.", "The remaining notes are on the crystal's structure and ground state.", "Another structure of this formula, one from Alexandria in space group C2/m, lies 24 meV per atom below the crystal."]}, "run_times": {"this_property": ["r²SCAN single point with electric field gradients, 2 runs (10 atoms): 44 s (1,056 k-points) and 74 s (2,240 k-points) on 16 vCPUs (Intel Xeon).", "r²SCAN single point (10 atoms, 588 k-points): 60 s on 4 vCPUs (Intel Xeon).", "Together these used 35 vCPU-minutes."]}}